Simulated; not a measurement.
{"formula": "Sr2Au6AlSi", "space_group": "R-3m", "property": "plasma frequency and Fermi velocity", "method": {"name": "r²SCAN", "program": "The DFT code and BoltzTraP2 26.3.1", "known_error": "In our tests on 28 metals, its plasma frequencies missed the measured ones by 13% in the median and were mostly too high, most of all in the magnets Fe and FeSn, at 1.7 and 2.6 times the measured."}, "notes": ["BoltzTraP2 interpolated the bands from 670 irreducible k-points. The sums over the Fermi surface are at 300 K, without spin–orbit coupling. The plasma frequency is Drude's, unscreened. All electrons are taken to have one mean free path λ, which isn't calculated. Correlations that make electrons heavier are left out."], "structure": {"cell": {"a": 6.751, "c": 17.265}, "sites": [["Sr", "6c", 0, 0, 0.2852], ["Au", "18h", 0.1427, 0.8573, 0.1099], ["Al", "3a", 0, 0, 0], ["Si", "3b", 0, 0, 0.5]], "relaxed_in": "r²SCAN", "starting_structure": "a calculated one from the Alexandria database"}, "values": {"plasma_frequency_eV": 4.5, "rms_fermi_velocity_1e5_m_per_s": 7.48, "resistivity_times_mean_free_path_1e-16_ohm_m2": 19.0, "lowest_plasma_frequency_eV": 3.46, "highest_plasma_frequency_eV": 4.93, "resistivity_times_mean_free_path_along_best_axis_1e-16_ohm_m2": 16.3, "resistivity_times_mean_free_path_along_worst_axis_1e-16_ohm_m2": 28.6}, "ground_state": {"method": "r²SCAN", "program": "dft", "energy_above_hull_meV_per_atom": 72, "magnetic_order": "none"}, "notes_on_the_results": {"notes": ["The plasma frequency is 4.93 eV in the ab plane and 3.46 along c, with a root mean square of 4.50. On their own k-mesh, these sums have 0.31 states per eV and atom at the Fermi level.", "The resistivity times λ is 16.3 × 10⁻¹⁶ Ω m² in the ab plane and 28.6 along c, with a harmonic mean of 19.0."]}, "run_times": {"this_property": ["r²SCAN single point with band energies (10 atoms, 6×6×6 k-mesh, bands at 44 k-points): 19 s on 4 vCPUs (AMD EPYC).", "r²SCAN single point with band energies, 6 runs (10 atoms, 6×6×6 k-mesh): from 11 s (bands at 111 k-points) to 30 s (bands at 320 k-points) on 16 vCPUs, summing to 2.0 min.", "BoltzTraP2, band interpolation and Boltzmann transport, 4 runs (10 atoms, 7 bands): from 7 s (44 irreducible k-points) to 10 s (670 irreducible k-points) on 4 vCPUs (AMD EPYC), summing to 33 s.", "Together these used 36 vCPU-minutes."]}}